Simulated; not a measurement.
{"material": "amorphous Lu₀.₇Si₀.₃O₁.₆₅ on GaN", "family": "amorphous insulators on GaN and silicon carbide", "design": {"channel": "GaN", "host": "Lu", "guest": "Si", "share": 0.3, "nitrogen": 0}, "what": "one periodic stack of amorphous Lu₀.₇Si₀.₃O₁.₆₅ and GaN(0001), with two interfaces", "formula": "Ga120Lu28H18N120O75Si12", "method": "Quenched from the melt with the learned potential PET-MAD, and partly relaxed in r²SCAN with the channel's inner planes held. The barriers use this stack's line-up, HSE06 edges for the channel, and dielectric-dependent PBE0 edges for the vibrating glass. The channel is two mirrored halves, whose backs are capped with hydrogen and face each other across a gap.", "check_against_measurements": {"summary": "Barriers for holes were compared with 18 photoemission values from three groups, mostly of simple oxides on GaN. A change of insulator within one group's values was 0.63 eV off, against 1.03 eV for predicting no change, but among the metal oxides alone it was hardly better than predicting no change. Barriers for electrons failed the same check (1.6 eV off, no better than no change), and oxynitrides, the interface's own dipole and the other properties are unchecked.", "properties": {"barrier for holes": {"bar": "missed, with an error in a change of 0.63 eV, where 0.5 was allowed and predicting no change gives 1.03", "least_change_taken_as_resolved": "0.65 eV"}}, "failed": {"barrier for electrons": "an error in a change of 1.63 eV, against a bar of 0.50 and 1.60 for predicting no change"}}, "known_limit": "Against 12 measured cases on GaN and SiC, ten of this method's conduction edges were within about 0.8 eV, as often high as low. MgO's was about 3 eV too low, and that of an oxide of Al and Ti 1.5 eV too high. So a change in the barrier for electrons between insulators was no better than predicting none.", "caveats": ["By our own rule, a cell is partly crystallised if its cations' strongest Bragg peak is over half a perfect crystal's. Glassy ones have 0.15 to 0.4 of it, and some lie between.", "The hybrid's gaps of these glasses can miss those of real films by about 2 eV either way. Silica's is 9.9 eV against a measured 8.9 (Afanas'ev and Stesmans, 2000), and MgO's barriers on GaN are 2.3 eV for holes and 0.1 for electrons, against a measured 1.2 and 2.8 (Supardan and colleagues, 2019)."], "quench_ps": 13.8, "partly_crystallised": false, "strongest_bragg_peak_of_the_cations": 0.28, "barriers_ev": {"electrons": 2.897, "holes": 0.545}, "r2scan_gap_at_one_k_point_ev": 1.71, "largest_force_left_ev_angstrom": 0.413, "structure_from_learned_potential": {"lattice_angstrom": [[9.567, 5.524, 0.0], [-9.567, 5.524, 0.0], [0.0, 0.0, 45.171]], "sites_fractional": [["Ga", 0.0028, 0.5047, 0.6168], ["Ga", 0.1661, 0.8344, 0.6228], ["Ga", 0.9974, 0.9981, 0.623], ["Ga", 0.1692, 0.3361, 0.6162], ["Ga", 0.3337, 0.6697, 0.6226], ["Ga", 0.3332, 0.1667, 0.622], ["Ga", 0.5043, 0.5042, 0.6211], ["Ga", 0.6705, 0.8413, 0.6236], ["Ga", 0.4991, 0.9998, 0.6244], ["Ga", 0.6658, 0.3366, 0.6206], ["Ga", 0.8344, 0.6704, 0.6128], ["Ga", 0.8364, 0.1699, 0.622], ["N", 0.1707, 0.6714, 0.6061], ["N", 0.3348, 0.0018, 0.6079], ["N", 0.1659, 0.1647, 0.6074], ["N", 0.3397, 0.5063, 0.6069], ["N", 0.5002, 0.8338, 0.6085], ["N", 0.4995, 0.3347, 0.6072], ["N", 0.6684, 0.6732, 0.6066], ["N", 0.8355, 0.0045, 0.6071], ["N", 0.6669, 0.169, 0.6088], ["N", 0.833, 0.5019, 0.6058], ["N", 0.0013, 0.8366, 0.6064], ["N", 0.9988, 0.3344, 0.605], ["Ga", 0.1688, 0.6686, 0.5633], ["Ga", 0.3343, 0.0003, 0.5646], ["Ga", 0.1665, 0.1651, 0.5637], ["Ga", 0.335, 0.5023, 0.5634], ["Ga", 0.5, 0.8337, 0.5647], ["Ga", 0.4992, 0.3329, 0.5638], ["Ga", 0.665, 0.6682, 0.5629], ["Ga", 0.8336, 0.0005, 0.5642], ["Ga", 0.6663, 0.1658, 0.5646], ["Ga", 0.8329, 0.4986, 0.562], ["Ga", 0.0028, 0.8362, 0.5628], ["Ga", 0.9987, 0.332, 0.5625], ["N", 0.0, 0.5, 0.5495], ["N", 0.1667, 0.8333, 0.5495], ["N", 0.0, 0.0, 0.5495], ["N", 0.1667, 0.3333, 0.5495], ["N", 0.3333, 0.6667, 0.5495], ["N", 0.3333, 0.1667, 0.5495], ["N", 0.5, 0.5, 0.5495], ["N", 0.6667, 0.8333, 0.5495], ["N", 0.5, 0.0, 0.5495], ["N", 0.6667, 0.3333, 0.5495], ["N", 0.8333, 0.6667, 0.5495], ["N", 0.8333, 0.1667, 0.5495], ["Ga", 0.0, 0.5, 0.5062], ["Ga", 0.1667, 0.8333, 0.5062], ["Ga", 0.0, 0.0, 0.5062], ["Ga", 0.1667, 0.3333, 0.5062], ["Ga", 0.3333, 0.6667, 0.5062], ["Ga", 0.3333, 0.1667, 0.5062], ["Ga", 0.5, 0.5, 0.5062], ["Ga", 0.6667, 0.8333, 0.5062], ["Ga", 0.5, 0.0, 0.5062], ["Ga", 0.6667, 0.3333, 0.5062], ["Ga", 0.8333, 0.6667, 0.5062], ["Ga", 0.8333, 0.1667, 0.5062], ["N", 0.1667, 0.6667, 0.492], ["N", 0.3333, 1.0, 0.492], ["N", 0.1667, 0.1667, 0.492], ["N", 0.3333, 0.5, 0.492], ["N", 0.5, 0.8333, 0.492], ["N", 0.5, 0.3333, 0.492], ["N", 0.6667, 0.6667, 0.492], ["N", 0.8333, 1.0, 0.492], ["N", 0.6667, 0.1667, 0.492], ["N", 0.8333, 0.5, 0.492], ["N", 0.0, 0.8333, 0.492], ["N", 1.0, 0.3333, 0.492], ["Ga", 0.1667, 0.6667, 0.4487], ["Ga", 0.3333, 1.0, 0.4487], ["Ga", 0.1667, 0.1667, 0.4487], ["Ga", 0.3333, 0.5, 0.4487], ["Ga", 0.5, 0.8333, 0.4487], ["Ga", 0.5, 0.3333, 0.4487], ["Ga", 0.6667, 0.6667, 0.4487], ["Ga", 0.8333, 1.0, 0.4487], ["Ga", 0.6667, 0.1667, 0.4487], ["Ga", 0.8333, 0.5, 0.4487], ["Ga", 0.0, 0.8333, 0.4487], ["Ga", 1.0, 0.3333, 0.4487], ["N", 0.0, 0.5, 0.4345], ["N", 0.1667, 0.8333, 0.4345], ["N", 0.0, 0.0, 0.4345], ["N", 0.1667, 0.3333, 0.4345], ["N", 0.3333, 0.6667, 0.4345], ["N", 0.3333, 0.1667, 0.4345], ["N", 0.5, 0.5, 0.4345], ["N", 0.6667, 0.8333, 0.4345], ["N", 0.5, 0.0, 0.4345], ["N", 0.6667, 0.3333, 0.4345], ["N", 0.8333, 0.6667, 0.4345], ["N", 0.8333, 0.1667, 0.4345], ["Ga", 0.0, 0.5, 0.3912], ["Ga", 0.1667, 0.8333, 0.3912], ["Ga", 0.0, 0.0, 0.3912], ["Ga", 0.1667, 0.3333, 0.3912], ["Ga", 0.3333, 0.6667, 0.3912], ["Ga", 0.3333, 0.1667, 0.3912], ["Ga", 0.5, 0.5, 0.3912], ["Ga", 0.6667, 0.8333, 0.3912], ["Ga", 0.5, 0.0, 0.3912], ["Ga", 0.6667, 0.3333, 0.3912], ["Ga", 0.8333, 0.6667, 0.3912], ["Ga", 0.8333, 0.1667, 0.3912], ["N", 0.1667, 0.6667, 0.377], ["N", 0.3333, 1.0, 0.377], ["N", 0.1667, 0.1667, 0.377], ["N", 0.3333, 0.5, 0.377], ["N", 0.5, 0.8333, 0.377], ["N", 0.5, 0.3333, 0.377], ["N", 0.6667, 0.6667, 0.377], ["N", 0.8333, 1.0, 0.377], ["N", 0.6667, 0.1667, 0.377], ["N", 0.8333, 0.5, 0.377], ["N", 0.0, 0.8333, 0.377], ["N", 1.0, 0.3333, 0.377], ["H", 0.3333, 1.0, 0.3544], ["H", 0.1667, 0.1667, 0.3544], ["H", 0.3333, 0.5, 0.3544], ["H", 0.5, 0.8333, 0.3544], ["H", 0.6667, 0.6667, 0.3544], ["H", 0.6667, 0.1667, 0.3544], ["H", 0.8333, 0.5, 0.3544], ["H", 0.0, 0.8333, 0.3544], ["H", 1.0, 0.3333, 0.3544], ["Ga", 0.0085, 0.5015, 0.9985], ["Ga", 0.16, 0.8259, 0.9997], ["Ga", 0.9983, 0.0066, 0.9991], ["Ga", 0.1674, 0.3303, 0.0032], ["Ga", 0.3326, 0.6654, 0.0023], ["Ga", 0.3324, 0.1677, 0.9999], ["Ga", 0.4974, 0.4982, 0.0009], ["Ga", 0.667, 0.8367, 0.003], ["Ga", 0.4999, 0.0011, 0.9987], ["Ga", 0.6605, 0.3365, 0.9996], ["Ga", 0.8372, 0.6757, 0.9997], ["Ga", 0.8322, 0.1703, 0.0026], ["N", 0.1673, 0.6646, 0.0153], ["N", 0.3305, 0.9964, 0.0118], ["N", 0.1668, 0.1645, 0.015], ["N", 0.3346, 0.5002, 0.0156], ["N", 0.4977, 0.8341, 0.0145], ["N", 0.4984, 0.3345, 0.0155], ["N", 0.6661, 0.6671, 0.0134], ["N", 0.8313, 0.003, 0.0156], ["N", 0.6632, 0.1708, 0.014], ["N", 0.837, 0.503, 0.0108], ["N", 0.0017, 0.8408, 0.0144], ["N", 0.9995, 0.3335, 0.0151], ["Ga", 0.1664, 0.6662, 0.058], ["Ga", 0.3329, 0.9993, 0.0566], ["Ga", 0.1666, 0.1656, 0.0579], ["Ga", 0.334, 0.5001, 0.0584], ["Ga", 0.4994, 0.8337, 0.0579], ["Ga", 0.4998, 0.3333, 0.0581], ["Ga", 0.6667, 0.6663, 0.0576], ["Ga", 0.8341, 0.0007, 0.0583], ["Ga", 0.6656, 0.1671, 0.0575], ["Ga", 0.8343, 0.5003, 0.0564], ["Ga", 0.0008, 0.8351, 0.0574], ["Ga", 0.9999, 0.3338, 0.0581], ["N", 0.0, 0.5, 0.0717], ["N", 0.1667, 0.8333, 0.0717], ["N", 0.0, 0.0, 0.0717], ["N", 0.1667, 0.3333, 0.0717], ["N", 0.3333, 0.6667, 0.0717], ["N", 0.3333, 0.1667, 0.0717], ["N", 0.5, 0.5, 0.0717], ["N", 0.6667, 0.8333, 0.0717], ["N", 0.5, 0.0, 0.0717], ["N", 0.6667, 0.3333, 0.0717], ["N", 0.8333, 0.6667, 0.0717], ["N", 0.8333, 0.1667, 0.0717], ["Ga", 0.0, 0.5, 0.115], ["Ga", 0.1667, 0.8333, 0.115], ["Ga", 0.0, 0.0, 0.115], ["Ga", 0.1667, 0.3333, 0.115], ["Ga", 0.3333, 0.6667, 0.115], ["Ga", 0.3333, 0.1667, 0.115], ["Ga", 0.5, 0.5, 0.115], ["Ga", 0.6667, 0.8333, 0.115], ["Ga", 0.5, 0.0, 0.115], ["Ga", 0.6667, 0.3333, 0.115], ["Ga", 0.8333, 0.6667, 0.115], ["Ga", 0.8333, 0.1667, 0.115], ["N", 0.1667, 0.6667, 0.1292], ["N", 0.3333, 1.0, 0.1292], ["N", 0.1667, 0.1667, 0.1292], ["N", 0.3333, 0.5, 0.1292], ["N", 0.5, 0.8333, 0.1292], ["N", 0.5, 0.3333, 0.1292], ["N", 0.6667, 0.6667, 0.1292], ["N", 0.8333, 1.0, 0.1292], ["N", 0.6667, 0.1667, 0.1292], ["N", 0.8333, 0.5, 0.1292], ["N", 0.0, 0.8333, 0.1292], ["N", 1.0, 0.3333, 0.1292], ["Ga", 0.1667, 0.6667, 0.1725], ["Ga", 0.3333, 1.0, 0.1725], ["Ga", 0.1667, 0.1667, 0.1725], ["Ga", 0.3333, 0.5, 0.1725], ["Ga", 0.5, 0.8333, 0.1725], ["Ga", 0.5, 0.3333, 0.1725], ["Ga", 0.6667, 0.6667, 0.1725], ["Ga", 0.8333, 1.0, 0.1725], ["Ga", 0.6667, 0.1667, 0.1725], ["Ga", 0.8333, 0.5, 0.1725], ["Ga", 0.0, 0.8333, 0.1725], ["Ga", 1.0, 0.3333, 0.1725], ["N", 0.0, 0.5, 0.1867], ["N", 0.1667, 0.8333, 0.1867], ["N", 0.0, 0.0, 0.1867], ["N", 0.1667, 0.3333, 0.1867], ["N", 0.3333, 0.6667, 0.1867], ["N", 0.3333, 0.1667, 0.1867], ["N", 0.5, 0.5, 0.1867], ["N", 0.6667, 0.8333, 0.1867], ["N", 0.5, 0.0, 0.1867], ["N", 0.6667, 0.3333, 0.1867], ["N", 0.8333, 0.6667, 0.1867], ["N", 0.8333, 0.1667, 0.1867], ["Ga", 0.0, 0.5, 0.23], ["Ga", 0.1667, 0.8333, 0.23], ["Ga", 0.0, 0.0, 0.23], ["Ga", 0.1667, 0.3333, 0.23], ["Ga", 0.3333, 0.6667, 0.23], ["Ga", 0.3333, 0.1667, 0.23], ["Ga", 0.5, 0.5, 0.23], ["Ga", 0.6667, 0.8333, 0.23], ["Ga", 0.5, 0.0, 0.23], ["Ga", 0.6667, 0.3333, 0.23], ["Ga", 0.8333, 0.6667, 0.23], ["Ga", 0.8333, 0.1667, 0.23], ["N", 0.1667, 0.6667, 0.2442], ["N", 0.3333, 1.0, 0.2442], ["N", 0.1667, 0.1667, 0.2442], ["N", 0.3333, 0.5, 0.2442], ["N", 0.5, 0.8333, 0.2442], ["N", 0.5, 0.3333, 0.2442], ["N", 0.6667, 0.6667, 0.2442], ["N", 0.8333, 1.0, 0.2442], ["N", 0.6667, 0.1667, 0.2442], ["N", 0.8333, 0.5, 0.2442], ["N", 0.0, 0.8333, 0.2442], ["N", 1.0, 0.3333, 0.2442], ["H", 0.3333, 1.0, 0.2667], ["H", 0.1667, 0.1667, 0.2667], ["H", 0.3333, 0.5, 0.2667], ["H", 0.5, 0.8333, 0.2667], ["H", 0.6667, 0.6667, 0.2667], ["H", 0.6667, 0.1667, 0.2667], ["H", 0.8333, 0.5, 0.2667], ["H", 0.0, 0.8333, 0.2667], ["H", 1.0, 0.3333, 0.2667], ["O", 0.2561, 0.5285, 0.7395], ["O", 0.8012, 0.6966, 0.8528], ["Lu", 0.1977, 0.9333, 0.7619], ["O", 0.8969, 0.56, 0.9239], ["O", 0.804, 0.9843, 0.8516], ["Lu", 0.4507, 0.7291, 0.7441], ["O", 0.3229, 0.6312, 0.9608], ["Lu", 0.9501, 0.0462, 0.7601], ["O", 0.0098, 0.0696, 0.8992], ["O", 0.2977, 0.9439, 0.8923], ["O", 0.4752, 0.3136, 0.7623], ["O", 0.9581, 0.8753, 0.736], ["O", 0.2405, 0.2516, 0.7095], ["O", 0.8506, 0.1875, 0.6634], ["Lu", 0.6506, 0.9893, 0.6963], ["O", 0.0379, 0.4675, 0.9579], ["O", 0.4943, 0.9822, 0.6647], ["O", 0.1646, 0.3597, 0.6566], ["O", 0.6886, 0.8604, 0.6632], ["O", 0.9325, 0.94, 0.8092], ["Lu", 0.5386, 0.1551, 0.7449], ["O", 0.6956, 0.7156, 0.9108], ["Lu", 0.9994, 0.4234, 0.8536], ["O", 0.6962, 0.2549, 0.7783], ["O", 0.5092, 0.5333, 0.8559], ["O", 0.0549, 0.2846, 0.7527], ["Lu", 0.736, 0.1239, 0.876], ["O", 0.7522, 0.5246, 0.7587], ["Lu", 0.3503, 0.7994, 0.8667], ["Lu", 0.8753, 0.8912, 0.9265], ["O", 0.9794, 0.0432, 0.9605], ["Si", 0.1907, 0.4878, 0.9477], ["O", 0.4029, 0.0508, 0.7855], ["O", 0.2214, 0.7747, 0.8238], ["O", 0.9867, 0.99, 0.6635], ["Lu", 0.9475, 0.6779, 0.7354], ["O", 0.5315, 0.9956, 0.8553], ["Si", 0.149, 0.4885, 0.6696], ["O", 0.3075, 0.3711, 0.8026], ["O", 0.6396, 0.7851, 0.8181], ["O", 0.3536, 0.2015, 0.9604], ["Lu", 0.6525, 0.7512, 0.8673], ["Lu", 0.0138, 0.2142, 0.9281], ["O", 0.3348, 0.1733, 0.6627], ["O", 0.4943, 0.4866, 0.9589], ["Si", 0.6806, 0.0097, 0.9483], ["Lu", 0.8378, 0.3432, 0.6878], ["O", 0.5185, 0.3497, 0.7034], ["Lu", 0.7984, 0.3501, 0.9296], ["Lu", 0.0508, 0.0877, 0.8534], ["O", 0.29, 0.6353, 0.6648], ["O", 0.0349, 0.83, 0.9158], ["Lu", 0.4619, 0.5796, 0.8106], ["Si", 0.9798, 0.703, 0.9409], ["Lu", 0.6778, 0.4784, 0.8478], ["Si", 0.633, 0.4717, 0.6808], ["O", 0.738, 0.0064, 0.9158], ["Si", 0.596, 0.4766, 0.7691], ["Si", 0.4806, 0.3385, 0.945], ["Lu", 0.874, 0.4448, 0.7867], ["Lu", 0.9855, 0.7487, 0.8265], ["Lu", 0.3046, 0.8957, 0.6923], ["O", 0.81, 0.1659, 0.9603], ["Lu", 0.8126, 0.8335, 0.6967], ["O", 0.8758, 0.0517, 0.7153], ["O", 0.4713, 0.9235, 0.7284], ["O", 0.7696, 0.6008, 0.697], ["O", 0.1101, 0.7442, 0.9627], ["O", 0.5371, 0.0009, 0.9583], ["O", 0.0964, 0.3004, 0.8562], ["O", 0.6964, 0.1925, 0.7143], ["O", 0.0138, 0.4975, 0.6578], ["O", 0.6683, 0.8603, 0.9613], ["Lu", 0.6133, 0.1139, 0.8132], ["O", 0.6956, 0.3846, 0.6617], ["O", 0.9742, 0.4802, 0.7422], ["O", 0.1149, 0.6923, 0.8781], ["O", 0.8095, 0.2521, 0.8379], ["O", 0.3624, 0.6913, 0.7888], ["O", 0.0836, 0.5023, 0.8055], ["O", 0.6285, 0.3459, 0.9582], ["O", 0.5382, 0.2442, 0.8378], ["O", 0.2147, 0.455, 0.9139], ["O", 0.5121, 0.5612, 0.7615], ["O", 0.6011, 0.4824, 0.8054], ["Si", 0.7833, 0.9336, 0.8161], ["O", 0.1475, 0.8257, 0.6618], ["Lu", 0.372, 0.2196, 0.8081], ["Lu", 0.302, 0.404, 0.8721], ["O", 0.0203, 0.738, 0.7803], ["O", 0.6364, 0.805, 0.721], ["O", 0.0683, 0.4026, 0.7008], ["O", 0.6424, 0.2317, 0.8987], ["O", 0.8766, 0.5214, 0.831], ["Lu", 0.0371, 0.1721, 0.6858], ["Lu", 0.2814, 0.3413, 0.756], ["Lu", 0.4393, 0.1596, 0.8803], ["O", 0.5483, 0.522, 0.6605], ["O", 0.9173, 0.3021, 0.8995], ["O", 0.7687, 0.0308, 0.7913], ["O", 0.8665, 0.7291, 0.96], ["O", 0.1752, 0.115, 0.7727], ["O", 0.1668, 0.787, 0.7278], ["Lu", 0.5152, 0.673, 0.9325], ["O", 0.0877, 0.9108, 0.8597], ["O", 0.295, 0.5967, 0.8418], ["Si", 0.131, 0.8422, 0.8863], ["O", 0.454, 0.3345, 0.9096], ["Si", 0.2324, 0.6425, 0.8119], ["Si", 0.3573, 0.2169, 0.6968], ["Si", 0.089, 0.4314, 0.7374], ["O", 0.1765, 0.3445, 0.9627], ["O", 0.4667, 0.732, 0.893], ["O", 0.3434, 0.0865, 0.7172], ["O", 0.2849, 0.2053, 0.8555]]}, "structure_after_r2scan": {"lattice_angstrom": [[9.567, 5.524, 0.0], [-9.567, 5.524, 0.0], [0.0, 0.0, 45.171]], "sites_fractional": [["Ga", 0.0022, 0.5019, 0.6175], ["Ga", 0.1673, 0.8333, 0.6223], ["Ga", 0.9974, 0.9952, 0.6224], ["Ga", 0.169, 0.3344, 0.6174], ["Ga", 0.3324, 0.6669, 0.6231], ["Ga", 0.3329, 0.1638, 0.6212], ["Ga", 0.5056, 0.5011, 0.6216], ["Ga", 0.6703, 0.8368, 0.6238], ["Ga", 0.4981, 0.9949, 0.625], ["Ga", 0.6643, 0.332, 0.6206], ["Ga", 0.8345, 0.6681, 0.6135], ["Ga", 0.836, 0.1667, 0.6222], ["N", 0.17, 0.6677, 0.6061], ["N", 0.3361, 0.9995, 0.6074], ["N", 0.1657, 0.1642, 0.6072], ["N", 0.34, 0.504, 0.6076], ["N", 0.4997, 0.8298, 0.6085], ["N", 0.4997, 0.3326, 0.6068], ["N", 0.6681, 0.6697, 0.6064], ["N", 0.8347, 0.0015, 0.607], ["N", 0.6661, 0.1652, 0.6088], ["N", 0.8326, 0.4991, 0.6062], ["N", 0.0015, 0.8338, 0.606], ["N", 0.9994, 0.3324, 0.6052], ["Ga", 0.1686, 0.668, 0.5636], ["Ga", 0.3347, 1.0, 0.5646], ["Ga", 0.1664, 0.1654, 0.5639], ["Ga", 0.335, 0.5021, 0.564], ["Ga", 0.4998, 0.8331, 0.5651], ["Ga", 0.4994, 0.3329, 0.5639], ["Ga", 0.6651, 0.6679, 0.5632], ["Ga", 0.8334, 0.0003, 0.5644], ["Ga", 0.666, 0.165, 0.5649], ["Ga", 0.8329, 0.4985, 0.5625], ["Ga", 0.0024, 0.8356, 0.563], ["Ga", 0.9988, 0.3318, 0.5629], ["N", 0.0, 0.5, 0.5495], ["N", 0.1667, 0.8333, 0.5495], ["N", 0.0, 0.0, 0.5495], ["N", 0.1667, 0.3333, 0.5495], ["N", 0.3333, 0.6667, 0.5495], ["N", 0.3333, 0.1667, 0.5495], ["N", 0.5, 0.5, 0.5495], ["N", 0.6667, 0.8333, 0.5495], ["N", 0.5, 0.0, 0.5495], ["N", 0.6667, 0.3333, 0.5495], ["N", 0.8333, 0.6667, 0.5495], ["N", 0.8333, 0.1667, 0.5495], ["Ga", 0.0, 0.5, 0.5062], ["Ga", 0.1667, 0.8333, 0.5062], ["Ga", 0.0, 0.0, 0.5062], ["Ga", 0.1667, 0.3333, 0.5062], ["Ga", 0.3333, 0.6667, 0.5062], ["Ga", 0.3333, 0.1667, 0.5062], ["Ga", 0.5, 0.5, 0.5062], ["Ga", 0.6667, 0.8333, 0.5062], ["Ga", 0.5, 0.0, 0.5062], ["Ga", 0.6667, 0.3333, 0.5062], ["Ga", 0.8333, 0.6667, 0.5062], ["Ga", 0.8333, 0.1667, 0.5062], ["N", 0.1667, 0.6667, 0.492], ["N", 0.3333, 1.0, 0.492], ["N", 0.1667, 0.1667, 0.492], ["N", 0.3333, 0.5, 0.492], ["N", 0.5, 0.8333, 0.492], ["N", 0.5, 0.3333, 0.492], ["N", 0.6667, 0.6667, 0.492], ["N", 0.8333, 1.0, 0.492], ["N", 0.6667, 0.1667, 0.492], ["N", 0.8333, 0.5, 0.492], ["N", 0.0, 0.8333, 0.492], ["N", 1.0, 0.3333, 0.492], ["Ga", 0.1667, 0.6667, 0.4487], ["Ga", 0.3333, 1.0, 0.4487], ["Ga", 0.1667, 0.1667, 0.4487], ["Ga", 0.3333, 0.5, 0.4487], ["Ga", 0.5, 0.8333, 0.4487], ["Ga", 0.5, 0.3333, 0.4487], ["Ga", 0.6667, 0.6667, 0.4487], ["Ga", 0.8333, 1.0, 0.4487], ["Ga", 0.6667, 0.1667, 0.4487], ["Ga", 0.8333, 0.5, 0.4487], ["Ga", 0.0, 0.8333, 0.4487], ["Ga", 1.0, 0.3333, 0.4487], ["N", 0.0, 0.5, 0.4345], ["N", 0.1667, 0.8333, 0.4345], ["N", 0.0, 0.0, 0.4345], ["N", 0.1667, 0.3333, 0.4345], ["N", 0.3333, 0.6667, 0.4345], ["N", 0.3333, 0.1667, 0.4345], ["N", 0.5, 0.5, 0.4345], ["N", 0.6667, 0.8333, 0.4345], ["N", 0.5, 0.0, 0.4345], ["N", 0.6667, 0.3333, 0.4345], ["N", 0.8333, 0.6667, 0.4345], ["N", 0.8333, 0.1667, 0.4345], ["Ga", 0.0, 0.5, 0.3912], ["Ga", 0.1667, 0.8333, 0.3912], ["Ga", 0.0, 0.0, 0.3912], ["Ga", 0.1667, 0.3333, 0.3912], ["Ga", 0.3333, 0.6667, 0.3912], ["Ga", 0.3333, 0.1667, 0.3912], ["Ga", 0.5, 0.5, 0.3912], ["Ga", 0.6667, 0.8333, 0.3912], ["Ga", 0.5, 0.0, 0.3912], ["Ga", 0.6667, 0.3333, 0.3912], ["Ga", 0.8333, 0.6667, 0.3912], ["Ga", 0.8333, 0.1667, 0.3912], ["N", 0.1667, 0.6667, 0.377], ["N", 0.3333, 1.0, 0.377], ["N", 0.1667, 0.1667, 0.377], ["N", 0.3333, 0.5, 0.377], ["N", 0.5, 0.8333, 0.377], ["N", 0.5, 0.3333, 0.377], ["N", 0.6667, 0.6667, 0.377], ["N", 0.8333, 1.0, 0.377], ["N", 0.6667, 0.1667, 0.377], ["N", 0.8333, 0.5, 0.377], ["N", 0.0, 0.8333, 0.377], ["N", 1.0, 0.3333, 0.377], ["H", 0.3333, 1.0, 0.3544], ["H", 0.1667, 0.1667, 0.3544], ["H", 0.3333, 0.5, 0.3544], ["H", 0.5, 0.8333, 0.3544], ["H", 0.6667, 0.6667, 0.3544], ["H", 0.6667, 0.1667, 0.3544], ["H", 0.8333, 0.5, 0.3544], ["H", 0.0, 0.8333, 0.3544], ["H", 1.0, 0.3333, 0.3544], ["Ga", 0.002, 0.4993, 0.0001], ["Ga", 0.1566, 0.8254, 0.9986], ["Ga", 0.9982, 0.0089, 0.9971], ["Ga", 0.1644, 0.3293, 0.0009], ["Ga", 0.3289, 0.6644, 0.0017], ["Ga", 0.3286, 0.1654, 0.0005], ["Ga", 0.4952, 0.497, 0.002], ["Ga", 0.6666, 0.8378, 0.0037], ["Ga", 0.4953, 0.9987, 0.9995], ["Ga", 0.6569, 0.3336, 0.9985], ["Ga", 0.835, 0.675, 1.0], ["Ga", 0.8299, 0.1694, 0.0004], ["N", 0.1643, 0.6655, 0.0152], ["N", 0.3267, 0.9948, 0.0123], ["N", 0.1643, 0.1657, 0.0147], ["N", 0.3306, 0.4985, 0.0153], ["N", 0.4953, 0.8319, 0.0148], ["N", 0.4968, 0.3327, 0.0155], ["N", 0.6643, 0.6671, 0.0139], ["N", 0.8324, 0.0049, 0.015], ["N", 0.6613, 0.1696, 0.0137], ["N", 0.8313, 0.5011, 0.0114], ["N", 0.9998, 0.8416, 0.0139], ["N", 0.9967, 0.3304, 0.0148], ["Ga", 0.1663, 0.6668, 0.0578], ["Ga", 0.332, 0.9988, 0.0566], ["Ga", 0.1659, 0.1661, 0.0574], ["Ga", 0.3326, 0.4995, 0.058], ["Ga", 0.4987, 0.8332, 0.0579], ["Ga", 0.4998, 0.3329, 0.058], ["Ga", 0.6667, 0.6664, 0.0577], ["Ga", 0.835, 0.0018, 0.0577], ["Ga", 0.6661, 0.1674, 0.0571], ["Ga", 0.8329, 0.4997, 0.0564], ["Ga", 0.0009, 0.8358, 0.0569], ["Ga", 0.9996, 0.3326, 0.0576], ["N", 0.0, 0.5, 0.0717], ["N", 0.1667, 0.8333, 0.0717], ["N", 0.0, 0.0, 0.0717], ["N", 0.1667, 0.3333, 0.0717], ["N", 0.3333, 0.6667, 0.0717], ["N", 0.3333, 0.1667, 0.0717], ["N", 0.5, 0.5, 0.0717], ["N", 0.6667, 0.8333, 0.0717], ["N", 0.5, 0.0, 0.0717], ["N", 0.6667, 0.3333, 0.0717], ["N", 0.8333, 0.6667, 0.0717], ["N", 0.8333, 0.1667, 0.0717], ["Ga", 0.0, 0.5, 0.115], ["Ga", 0.1667, 0.8333, 0.115], ["Ga", 0.0, 0.0, 0.115], ["Ga", 0.1667, 0.3333, 0.115], ["Ga", 0.3333, 0.6667, 0.115], ["Ga", 0.3333, 0.1667, 0.115], ["Ga", 0.5, 0.5, 0.115], ["Ga", 0.6667, 0.8333, 0.115], ["Ga", 0.5, 0.0, 0.115], ["Ga", 0.6667, 0.3333, 0.115], ["Ga", 0.8333, 0.6667, 0.115], ["Ga", 0.8333, 0.1667, 0.115], ["N", 0.1667, 0.6667, 0.1292], ["N", 0.3333, 1.0, 0.1292], ["N", 0.1667, 0.1667, 0.1292], ["N", 0.3333, 0.5, 0.1292], ["N", 0.5, 0.8333, 0.1292], ["N", 0.5, 0.3333, 0.1292], ["N", 0.6667, 0.6667, 0.1292], ["N", 0.8333, 1.0, 0.1292], ["N", 0.6667, 0.1667, 0.1292], ["N", 0.8333, 0.5, 0.1292], ["N", 0.0, 0.8333, 0.1292], ["N", 1.0, 0.3333, 0.1292], ["Ga", 0.1667, 0.6667, 0.1725], ["Ga", 0.3333, 1.0, 0.1725], ["Ga", 0.1667, 0.1667, 0.1725], ["Ga", 0.3333, 0.5, 0.1725], ["Ga", 0.5, 0.8333, 0.1725], ["Ga", 0.5, 0.3333, 0.1725], ["Ga", 0.6667, 0.6667, 0.1725], ["Ga", 0.8333, 1.0, 0.1725], ["Ga", 0.6667, 0.1667, 0.1725], ["Ga", 0.8333, 0.5, 0.1725], ["Ga", 0.0, 0.8333, 0.1725], ["Ga", 1.0, 0.3333, 0.1725], ["N", 0.0, 0.5, 0.1867], ["N", 0.1667, 0.8333, 0.1867], ["N", 0.0, 0.0, 0.1867], ["N", 0.1667, 0.3333, 0.1867], ["N", 0.3333, 0.6667, 0.1867], ["N", 0.3333, 0.1667, 0.1867], ["N", 0.5, 0.5, 0.1867], ["N", 0.6667, 0.8333, 0.1867], ["N", 0.5, 0.0, 0.1867], ["N", 0.6667, 0.3333, 0.1867], ["N", 0.8333, 0.6667, 0.1867], ["N", 0.8333, 0.1667, 0.1867], ["Ga", 0.0, 0.5, 0.23], ["Ga", 0.1667, 0.8333, 0.23], ["Ga", 0.0, 0.0, 0.23], ["Ga", 0.1667, 0.3333, 0.23], ["Ga", 0.3333, 0.6667, 0.23], ["Ga", 0.3333, 0.1667, 0.23], ["Ga", 0.5, 0.5, 0.23], ["Ga", 0.6667, 0.8333, 0.23], ["Ga", 0.5, 0.0, 0.23], ["Ga", 0.6667, 0.3333, 0.23], ["Ga", 0.8333, 0.6667, 0.23], ["Ga", 0.8333, 0.1667, 0.23], ["N", 0.1667, 0.6667, 0.2442], ["N", 0.3333, 1.0, 0.2442], ["N", 0.1667, 0.1667, 0.2442], ["N", 0.3333, 0.5, 0.2442], ["N", 0.5, 0.8333, 0.2442], ["N", 0.5, 0.3333, 0.2442], ["N", 0.6667, 0.6667, 0.2442], ["N", 0.8333, 1.0, 0.2442], ["N", 0.6667, 0.1667, 0.2442], ["N", 0.8333, 0.5, 0.2442], ["N", 0.0, 0.8333, 0.2442], ["N", 1.0, 0.3333, 0.2442], ["H", 0.3333, 1.0, 0.2667], ["H", 0.1667, 0.1667, 0.2667], ["H", 0.3333, 0.5, 0.2667], ["H", 0.5, 0.8333, 0.2667], ["H", 0.6667, 0.6667, 0.2667], ["H", 0.6667, 0.1667, 0.2667], ["H", 0.8333, 0.5, 0.2667], ["H", 0.0, 0.8333, 0.2667], ["H", 1.0, 0.3333, 0.2667], ["O", 0.2639, 0.5155, 0.7404], ["O", 0.8046, 0.615, 0.8571], ["Lu", 0.1769, 0.9057, 0.7571], ["O", 0.8927, 0.5462, 0.926], ["O", 0.7356, 0.9145, 0.8487], ["Lu", 0.4771, 0.7202, 0.7497], ["O", 0.3175, 0.6306, 0.9604], ["Lu", 0.9598, 0.0262, 0.7576], ["O", 0.9463, 0.033, 0.8926], ["O", 0.2623, 0.9059, 0.8914], ["O", 0.4605, 0.2688, 0.7597], ["O", 0.9541, 0.8467, 0.7362], ["O", 0.2307, 0.2205, 0.7092], ["O", 0.8504, 0.1794, 0.6633], ["Lu", 0.6503, 0.9665, 0.6968], ["O", 0.03, 0.4739, 0.9609], ["O", 0.4927, 0.9636, 0.6647], ["O", 0.1629, 0.3574, 0.6579], ["O", 0.6917, 0.8446, 0.6631], ["O", 0.8993, 0.9741, 0.8038], ["Lu", 0.5293, 0.1147, 0.7453], ["O", 0.6945, 0.7062, 0.9119], ["Lu", 0.0214, 0.3996, 0.8581], ["O", 0.6613, 0.1638, 0.7834], ["O", 0.5137, 0.4934, 0.8565], ["O", 0.0546, 0.2694, 0.753], ["Lu", 0.7351, 0.0877, 0.8719], ["O", 0.7384, 0.4628, 0.7612], ["Lu", 0.3399, 0.7669, 0.8738], ["Lu", 0.8649, 0.8884, 0.9273], ["O", 0.9892, 0.0489, 0.958], ["Si", 0.1748, 0.4912, 0.9481], ["O", 0.3668, 0.0017, 0.7823], ["O", 0.2866, 0.7813, 0.8272], ["O", 0.9887, 0.9817, 0.6625], ["Lu", 0.9282, 0.6335, 0.743], ["O", 0.5106, 0.9689, 0.8629], ["Si", 0.1432, 0.4837, 0.6713], ["O", 0.2878, 0.3329, 0.8012], ["O", 0.6735, 0.711, 0.8149], ["O", 0.3419, 0.1965, 0.961], ["Lu", 0.6834, 0.7001, 0.8653], ["Lu", 0.0394, 0.2209, 0.9179], ["O", 0.3331, 0.1674, 0.661], ["O", 0.4932, 0.4842, 0.9603], ["Si", 0.6626, 0.003, 0.9481], ["Lu", 0.8294, 0.3284, 0.6889], ["O", 0.5069, 0.3294, 0.7026], ["Lu", 0.7773, 0.3349, 0.9252], ["Lu", 0.0429, 0.0726, 0.8491], ["O", 0.2829, 0.6333, 0.6657], ["O", 0.0085, 0.8074, 0.9127], ["Lu", 0.4589, 0.5288, 0.8121], ["Si", 0.9707, 0.6956, 0.9407], ["Lu", 0.6593, 0.3992, 0.8487], ["Si", 0.6267, 0.4525, 0.6818], ["O", 0.6823, 0.9776, 0.9145], ["Si", 0.5844, 0.4245, 0.7702], ["Si", 0.4681, 0.3328, 0.9456], ["Lu", 0.8609, 0.3255, 0.7928], ["Lu", 0.979, 0.6632, 0.8279], ["Lu", 0.2957, 0.8493, 0.6925], ["O", 0.7919, 0.1583, 0.9588], ["Lu", 0.8183, 0.8115, 0.697], ["O", 0.8748, 0.031, 0.714], ["O", 0.4691, 0.893, 0.7285], ["O", 0.7647, 0.5723, 0.6993], ["O", 0.1103, 0.7556, 0.9607], ["O", 0.5175, 0.9878, 0.9593], ["O", 0.1266, 0.2813, 0.8718], ["O", 0.6943, 0.1711, 0.715], ["O", 0.0071, 0.487, 0.6582], ["O", 0.6723, 0.8655, 0.9623], ["Lu", 0.5098, 0.9947, 0.8121], ["O", 0.6878, 0.3656, 0.6617], ["O", 0.976, 0.4554, 0.751], ["O", 0.0896, 0.6633, 0.8724], ["O", 0.8778, 0.2155, 0.8356], ["O", 0.3666, 0.6456, 0.7925], ["O", 0.0891, 0.515, 0.8121], ["O", 0.6151, 0.3318, 0.9566], ["O", 0.5088, 0.1729, 0.834], ["O", 0.1743, 0.4651, 0.9131], ["O", 0.5131, 0.5222, 0.7627], ["O", 0.5677, 0.4071, 0.8063], ["Si", 0.734, 0.8782, 0.8127], ["O", 0.1511, 0.82, 0.6609], ["Lu", 0.3504, 0.1786, 0.806], ["Lu", 0.336, 0.439, 0.8819], ["O", 0.0225, 0.7364, 0.7839], ["O", 0.644, 0.7834, 0.7213], ["O", 0.0644, 0.4045, 0.7028], ["O", 0.6411, 0.2595, 0.8884], ["O", 0.8459, 0.4356, 0.8293], ["Lu", 0.0336, 0.1598, 0.6853], ["Lu", 0.2842, 0.3239, 0.7543], ["Lu", 0.4171, 0.1134, 0.876], ["O", 0.5577, 0.5172, 0.6605], ["O", 0.8966, 0.2735, 0.8985], ["O", 0.6278, 0.9011, 0.792], ["O", 0.8589, 0.7217, 0.9601], ["O", 0.1687, 0.0921, 0.7695], ["O", 0.1425, 0.7431, 0.7262], ["Lu", 0.5252, 0.6734, 0.9357], ["O", 0.0439, 0.8669, 0.8552], ["O", 0.2903, 0.5622, 0.8467], ["Si", 0.0977, 0.8112, 0.8825], ["O", 0.4289, 0.3341, 0.9113], ["Si", 0.2523, 0.6266, 0.8166], ["Si", 0.3503, 0.1897, 0.6959], ["Si", 0.0953, 0.4232, 0.7396], ["O", 0.1718, 0.3481, 0.9602], ["O", 0.4358, 0.661, 0.8959], ["O", 0.3391, 0.0545, 0.7137], ["O", 0.2613, 0.1382, 0.8511]]}, "definitions": "The barrier for holes is the channel's valence edge less the insulator's, and that for electrons is the insulator's conduction edge less the channel's. By our own rule, the glass's valence edge passes over one filled level for every 20 anions, which in oxides usually puts it 0.2 to 0.7 eV under the highest, and with nitrogen can put it further. Its conduction edge passes over up to as many empty levels that are spread over fewer than ten atoms.", "run_times": ["r²SCAN and HSE06 on the channel's crystal (4 atoms): 11 s on 16 vCPUs (Intel Xeon).", "melt, quench and vibrations of the glass with PET-MAD, 6 runs (106 atoms): 915 to 2,769 s each on 4 vCPUs (AMD EPYC, Intel Xeon).", "r²SCAN relaxation of the glass in the DFT code, 6 runs (106 atoms): 252 to 762 s each on 16 vCPUs (AMD EPYC, Intel Xeon).", "levels of the glass in the DFT code, once with HSE06 and twice with dielectric-dependent PBE0, 6 runs (106 atoms): 599 to 794 s each on 16 vCPUs (Intel Xeon).", "melt and quench of the insulator on the channel with PET-MAD, 10 runs (283 atoms): 1,210 to 1,611 s each on 16 vCPUs (AMD EPYC).", "r²SCAN relaxation of the stack in the DFT code, 10 runs (373 atoms): 487 to 1,482 s each on 16 vCPUs (AMD EPYC, Intel Xeon)."]}